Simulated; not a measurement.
{"formula": "SrPd4Bi2", "space_group": "P4_2/mnm", "property": "relaxed structure and formation energy", "method": {"name": "r²SCAN", "program": "dft", "known_error": "On compounds other than oxides and halides in our tests, it missed measured formation enthalpies by 0.06 eV per atom and volumes by 1.6% on average. Its competing phases and elements may have used any of our builds. Put on one zero, their energies agreed within 0.13 meV per atom in nine of ten, but about one magnetic run in fifty ended in another state."}, "notes": ["A learned potential took the relaxation's first steps, and DFT finished it. No distortion of lower symmetry was looked for, except any that an order of spins or orbitals brings, so the crystal may be unstable against one.", "The values with spin–orbit coupling rest on a further run, with no atom moved. All the others leave it out. In our tests on four compounds of Pb, formation energies lay 0.12 eV per atom below measured enthalpies on average without the coupling, and 0.03 below with it.", "The hull is built from a list of measured and predicted phases of these elements, in the same method. Most of those were relaxed by a learned potential and then loosely by DFT, which in a few left the potential's cell as it was.", "In our tests the cohesive energies of 22 transition metals missed by 0.4 eV per atom on average, and a compound carries its elements' errors in proportion.", "Without spin–orbit coupling, which lowers free atoms of Tl, Pb, Bi and Po, the cohesive energy is too high.", "The states at the Fermi level are averaged over about 0.1 eV.", "The formation energy is relative to fcc Sr (ferromagnetic in r²SCAN, unlike the real metal; the moments lower that metal by about 8 meV per Sr atom), fcc Pd (ferromagnetic in r²SCAN, unlike the real metal; the moments lower that metal by about 10 meV per Pd atom) and rhombohedral Bi."], "values": {"formation_energy_eV_per_atom": -0.469, "energy_above_hull_meV_per_atom": 37, "cohesive_energy_eV_per_atom": 3.72, "band_gap_eV": 0.0, "states_at_fermi_level_per_eV_per_atom": 0.41, "unenhanced_sommerfeld_coefficient_mJ_per_K2_per_mol_of_atoms": 0.97, "density_g_per_cm3": 10.3, "volume_Å3_per_atom": 21.45, "magnetic_order": "none", "formation_energy_with_spin_orbit_eV_per_atom": -0.437, "band_gap_with_spin_orbit_eV": 0.0, "states_at_fermi_level_with_spin_orbit_per_eV_per_atom": 0.45, "dimensions_of_bonding": 3, "is_polar": false, "nearest_neighbours_Å": {"Pd–Bi": 2.76, "Sr–Bi": 3.32}, "neighbours": {"Sr": "6 Bi (2 at 3.32 and 4 at 3.36 Å) and 12 Pd (4 at 3.60 and 8 at 3.76 Å)", "Pd": "3 Bi (2 at 2.76 and 1 at 2.83 Å), 6 Pd (1 at 2.82, 4 at 2.94 and 1 at 3.13 Å) and 3 Sr (1 at 3.60 and 2 at 3.76 Å) [1 more Bi at 3.69 Å]", "Bi": "6 Pd (4 at 2.76 and 2 at 2.83 Å) and 3 Sr (1 at 3.32 and 2 at 3.36 Å)"}, "lowest_mixture_of_other_formulas": [{"formula": "SrPd2Bi", "space_group": "Pna2_1", "share_of_atoms": 0.457, "formation_energy_eV_per_atom": -0.682, "structure_is_by_analogy": true}, {"formula": "Pd5Bi2", "space_group": "C2/m", "share_of_atoms": 0.4, "formation_energy_eV_per_atom": -0.256, "structure_is_from": "the Materials Project"}, {"formula": "SrPd2Bi2", "space_group": "P2_1/m", "share_of_atoms": 0.143, "formation_energy_eV_per_atom": -0.636, "structure_is_from": "the Materials Project"}], "energy_above_that_mixture_meV_per_atom": 37}, "structure": {"cell": {"a": 8.326, "c": 4.332}, "sites": [["Sr", "2a", 0, 0, 0], ["Pd", "8i", 0.1422, 0.5918, 0], ["Bi", "4f", 0.2823, 0.2823, 0]], "relaxed_in": "r²SCAN", "before_relaxation": {"source": "a calculated one from the Alexandria database", "space_group": "P4_2/mnm", "cell": {"a": 8.363, "c": 4.392}, "sites": [["Sr", "2a", 0, 0, 0], ["Pd", "8i", 0.1426, 0.5931, 0], ["Bi", "4f", 0.2824, 0.2824, 0]]}}, "notes_on_the_results": {"notes": ["Another structure of this formula, one built by analogy with a form of BaPd₄Bi₂, in space group I4/mcm, lies 31 meV per atom below the crystal. That structure has a formation energy of −0.500 eV per atom and 21.7 Å³ per atom, and is listed with 14 atoms in its primitive cell. On its own mesh of k-points, that structure's gap is zero in r²SCAN.", "The relaxed crystal is itself among the listed phases, one from Alexandria.", "No lower state came from starting with parallel spins."]}, "run_times": {"relaxation_and_ground_state": ["The learned potential PET-MAD, first guess at the structure, which DFT may not use (14 atoms): 11 s on 4 vCPUs (AMD EPYC).", "r²SCAN single point, 5 runs (14 atoms): from 23 s (32 k-points, spin-polarised) to 49 s (300 k-points) on 4 vCPUs (Intel Xeon), summing to 2.8 min.", "r²SCAN relaxation, 2 runs (14 atoms): 19 s (160 k-points, 6 steps) and 25 s (300 k-points, 4 steps) on 16 vCPUs (Intel Xeon).", "r²SCAN single point with band energies (14 atoms, 160 k-points, bands at 103 k-points): 21 s on 16 vCPUs (Intel Xeon).", "r²SCAN single point with density of states (14 atoms, 64 k-points, 512-point k-mesh for the density of states): 10 s on 16 vCPUs (AMD EPYC).", "r²SCAN+SOC single point with density of states (14 atoms, 64 k-points, 512-point k-mesh for the density of states): 54 s on 16 vCPUs (Intel Xeon).", "Together these used 46 vCPU-minutes."]}}